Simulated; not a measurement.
{"formula": "KTlSn2Br6", "space_group": "R3", "property": "effective masses", "method": {"name": "r²SCAN+rVV10 without spin–orbit coupling or phonons, as the bare bands' conductivity masses, averaged over each edge's carriers at 300 K", "program": "The DFT code and BoltzTraP2 26.3.1", "known_error": "Without spin–orbit coupling, masses in compounds of Tl, Pb, Bi, Po or At can be far off, and in our tests on two lead chalcogenides were about four times the measured ones or more."}, "notes": ["A carrier's mass is the harmonic mean over directions.", "The distance to the next band is the least at one k-point, among the states within 0.1 eV of the edge.", "Spin–orbit coupling on its heavy atoms can change the masses markedly.", "Coordinates of k are in the reciprocal axes of the conventional cell.", "The remaining notes are on the crystal's structure and ground state.", "Without spin–orbit coupling, the gap in r²SCAN+rVV10 of a halide of Tl or Pb is typically about 10% too narrow.", "With spin–orbit coupling a gap in r²SCAN+rVV10 is usually too narrow, so it needn't be nearer the real one than the gap without."], "caution": "The crystal's structure or ground state is in some doubt; see the notes after the results.", "structure": {"cell": {"a": 8.355, "c": 17.534}, "sites": [["K", "3a", 0, 0, 0], ["Tl", "3a", 0, 0, 0.5048], ["Sn", "3a", 0, 0, 0.2654], ["Sn", "3a", 0, 0, 0.7607], ["Br", "9b", 0.0477, 0.6285, 0.5204], ["Br", "9b", 0.0575, 0.412, 0.027]], "relaxed_in": "r²SCAN+rVV10", "starting_structure": "a calculated one from the Alexandria database"}, "values": {"electron_mass_mₑ": 1.3, "electron_masses_by_direction_mₑ": {"in the ab plane": 1.1, "along c": 1.9}, "electron_density_of_states_mass_mₑ": 4.6, "effective_density_of_conduction_states_at_300_K_per_cm3": 2.4e+20, "conduction_bottom_at": "near k = (0.72, −0.48, 0.57)", "distance_to_the_next_conduction_band_eV": 0.0, "hole_mass_mₑ": 0.98, "hole_masses_by_direction_mₑ": {"in the ab plane": 0.85, "along c": 1.4}, "hole_density_of_states_mass_mₑ": 0.93, "effective_density_of_valence_states_at_300_K_per_cm3": 2.2e+19, "valence_top_at": "Γ", "distance_to_the_next_valence_band_eV": 0.51}, "ground_state": {"method": "r²SCAN+rVV10", "program": "dft", "energy_above_hull_meV_per_atom": 43, "magnetic_order": "none"}, "notes_on_the_results": {"notes": ["The remaining notes are on the crystal's structure and ground state.", "The crystal's relaxation moved far from the starting structure."]}, "run_times": {"this_property": ["r²SCAN+rVV10 single point with band energies, 2 runs (10 atoms, 3×3×3 k-mesh): 10 s (bands at 1 k-point) and 16 s (bands at 30 k-points) on 4 vCPUs (Intel Xeon).", "r²SCAN+rVV10 single point with band energies, 5 runs (10 atoms, 3×3×3 k-mesh): from 7 s (bands at 136 k-points) to 36 s (bands at 320 k-points) on 16 vCPUs, summing to 84 s.", "BoltzTraP2, band interpolation and Boltzmann transport (10 atoms, 4 bands, 621 irreducible k-points): 15 s on 4 vCPUs (AMD EPYC).", "Together these used 25 vCPU-minutes."]}}